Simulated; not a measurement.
{"formula": "Ba2MgAu7", "space_group": "P-4m2", "property": "electric field gradients and quadrupole couplings", "method": {"name": "r²SCAN", "program": "dft", "known_error": "These runs use's own PAW data, which differ from the ground state's."}, "notes": ["The gradients are for atoms at rest. Vzz is the tensor's principal value of largest size. A coupling is the size of eQVzz/h, for the isotope's tabulated quadrupole moment Q (Stone, IAEA, INDC(NDS)-0833, 2021). A site's number counts its element's sites in the structure's order.", "Spin–orbit coupling is left out, which can move the gradients at and beside Au. In our tests it moved some heavy elements' by next to nothing, and Bi's in Bi₂Se₃ by over half."], "caution": "Some of these results are doubtful; see the notes after them.", "structure": {"cell": {"a": 4.461, "c": 12.217}, "sites": [["Ba", "2g", 0, 0.5, 0.2655], ["Mg", "1a", 0, 0, 0], ["Au", "1b", 0.5, 0.5, 0], ["Au", "1c", 0.5, 0.5, 0.5], ["Au", "1d", 0, 0, 0.5], ["Au", "2g", 0, 0.5, 0.64], ["Au", "2g", 0, 0.5, 0.8623]], "relaxed_in": "r²SCAN", "starting_structure": "a calculated one from the Alexandria database"}, "values": {"sites": {"Ba": {"Vzz_1e21_V_per_m2": 3.53, "asymmetry": 0.21, "isotope": "137Ba", "quadrupole_coupling_size_MHz": 20.1, "highest_NQR_line_MHz": 10.1}, "Mg": {"Vzz_1e21_V_per_m2": 0.43, "asymmetry": 0.0, "isotope": "25Mg", "quadrupole_coupling_size_MHz": 2.08, "highest_NQR_line_MHz": 0.625}, "Au1": {"Vzz_1e21_V_per_m2": 5.45, "asymmetry": 0.0, "Vzz_axis": "along c", "isotope": "197Au", "quadrupole_coupling_size_MHz": 72.0, "highest_NQR_line_MHz": 36.0}, "Au2": {"Vzz_1e21_V_per_m2": 10.0, "asymmetry": 0.0, "Vzz_axis": "along c", "isotope": "197Au", "quadrupole_coupling_size_MHz": 133, "highest_NQR_line_MHz": 66.4}, "Au3": {"Vzz_1e21_V_per_m2": 10.6, "asymmetry": 0.0, "Vzz_axis": "along c", "isotope": "197Au", "quadrupole_coupling_size_MHz": 141, "highest_NQR_line_MHz": 70.3}, "Au4": {"Vzz_1e21_V_per_m2": -23.5, "asymmetry": 0.04, "Vzz_axis": "along c (towards a neighbouring Au)", "isotope": "197Au", "quadrupole_coupling_size_MHz": 310, "highest_NQR_line_MHz": 155}, "Au5": {"Vzz_1e21_V_per_m2": -26.0, "asymmetry": 0.85, "Vzz_axis": "along c (towards a neighbouring Au)", "isotope": "197Au", "quadrupole_coupling_size_MHz": 344, "highest_NQR_line_MHz": 192}}}, "ground_state": {"method": "r²SCAN", "program": "dft", "energy_above_hull_meV_per_atom": 82, "magnetic_order": "none"}, "notes_on_the_results": {"notes": ["At Au1, a coarser mesh of k-points changes the gradient by 5%.", "By Löwdin's projections in the DFT code, Au3's d orbitals hold 9.78 electrons, and dxy + dx²−y² − (dxz + dyz)/2 − dz² is +0.02, with z along the axis of Vzz; Au4's d orbitals hold 9.73 electrons, and dxy + dx²−y² − (dxz + dyz)/2 − dz² is 0.00, with z along the axis of Vzz; Au5's d orbitals hold 9.77 electrons, and dxy + dx²−y² − (dxz + dyz)/2 − dz² is +0.01, with z along the axis of Vzz. These counts move charge from anions to cations, so they compare only between sites with like neighbours, and to about 0.03 electron. A positive imbalance makes Vzz more positive, but uneven p orbitals, which aren't counted, often outweigh it.", "The gradient at Au1, Au2, Au3, Au4 and Au5 is less sure than the known error says. Those of linear gold(I) were 11 to 38% too small, and those of square-planar gold(III) up to 1.9 mm/s off, most of all where the measured one is near zero.", "At Ba and Mg, a coarser mesh of k-points may change the gradient by up to a quarter, or by 0.04 × 10²¹ V/m² where it is small.", "Where the asymmetry is near 1, Vzz's sign and axis say little."]}, "run_times": {"this_property": ["r²SCAN single point with electric field gradients (10 atoms, 1,620 k-points): 2.4 min on 4 vCPUs (Intel Xeon).", "r²SCAN single point with electric field gradients on a coarser k-mesh as a check (10 atoms, 768 k-points): 2.0 min on 4 vCPUs (Intel Xeon).", "r²SCAN single point (10 atoms, 384 k-points): 88 s on 4 vCPUs (Intel Xeon).", "Together these used 23 vCPU-minutes."]}}